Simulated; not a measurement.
{"formula": "AgInGeSe4", "space_group": "I-4", "property": "orbital make-up of the electronic states", "method": {"name": "r²SCAN+rVV10, with Löwdin's projections of the states", "program": "our DFT code", "known_error": "In our tests on 61 crystals, our DFT code and VASP agreed within 0.05 eV on a centre and 1 point on a share nine times in ten, but another choice of orbitals often changes a share by 10 to 60% of itself, and typically moves a centre by 0.1 eV, or by 0.3 for an early metal's d and 0.7 for a metal's p."}, "notes": ["Our DFT code projects the states on free atoms' orbitals, made orthogonal by Löwdin's method, and our own script averages over energy, so counts and shares are approximate.", "A shell's centre is the mean energy of the middle 80% of its filled states, over all its element's atoms, and its marks are the means around their 10% and 90% points. Its count includes its share of the bonds, so a formally empty shell has one too.", "Energies are from the valence-band top, and states are counted down to −12 eV, or −17 for In 5s, In 5p, Ge 4s, Ge 4p and Se 4p. A shell may have gaps between its marks, so its centre is a mean and needn't be a level. Weight in a distant band can pull a mark far out, and the centre too.", "The shares of the highest filled and the lowest empty state are means over any states that are degenerate with them. Those within 0.3 eV can differ, since a flatter band nearby can outweigh that state.", "The rest of the states lies in shells that aren't named, such as most elements' outer s, or in no orbital, as between the atoms. Most metals' empty p shells aren't projected on, so their neighbours' counts and shares take in part of that weight.", "These states are calculated without spin–orbit coupling, which would split In 5p and Se 4p.", "The remaining notes are on the crystal's structure and ground state.", "r²SCAN+rVV10 puts Cu's and Ag's filled d levels too high, so such a compound's gap is typically 0.6 to 1.1 eV too narrow, and can close."], "caution": "The crystal's structure or ground state is in some doubt; see the notes after the results.", "values": {"filled_shells": {"Ag 4d": {"electrons_per_atom": 9.8, "centre_eV": -2.89, "lower_mark_eV": -3.9, "upper_mark_eV": -0.9}, "In 5s": {"electrons_per_atom": 1.0, "centre_eV": -5.95, "lower_mark_eV": -12.4, "upper_mark_eV": -3.0}, "In 5p": {"electrons_per_atom": 1.6, "centre_eV": null, "lower_mark_eV": null, "upper_mark_eV": -1.1}, "Ge 4s": {"electrons_per_atom": 1.3, "centre_eV": -9.38, "lower_mark_eV": -13.9, "upper_mark_eV": -6.7}, "Ge 4p": {"electrons_per_atom": 2.3, "centre_eV": null, "lower_mark_eV": null, "upper_mark_eV": -2.1}, "Se 4p": {"electrons_per_atom": 4.5, "centre_eV": -2.35, "lower_mark_eV": -5.3, "upper_mark_eV": -0.3}}, "shares_within_0.3_eV_of_the_valence_band_top_percent": {"Se 4p": 79, "Ag 4d": 16, "In 5p": 1, "Ge 4p": 1, "the rest": 3}, "shares_within_0.3_eV_of_the_conduction_band_bottom_percent": {"Se 4p": 41, "Ge 4s": 15, "In 5s": 14, "In 5p": 1, "Ag 4d": 1, "the rest": 29}, "shares_of_the_highest_filled_state_percent": {"Se 4p": 79, "Ag 4d": 17, "the rest": 3}, "shares_of_the_lowest_empty_state_percent": {"Se 4p": 35, "In 5s": 16, "Ge 4s": 14, "the rest": 34}}, "structure": {"cell": {"a": 6.02, "c": 10.547}, "sites": [["Ag", "2a", 0, 0, 0], ["In", "2b", 0, 0, 0.5], ["Ge", "2c", 0, 0.5, 0.25], ["Se", "8g", 0.2435, 0.2524, 0.356]], "relaxed_in": "r²SCAN+rVV10", "starting_structure": "a calculated one from the Alexandria database"}, "ground_state": {"method": "r²SCAN+rVV10", "program": "our DFT code", "energy_above_hull_meV_per_atom": 19, "magnetic_order": "none"}, "notes_on_the_results": {"notes": ["Part of In 5p lies far down, among the s bands, which pull its lower mark down to −13.1 eV, and can pull its centre too, which comes out at −5.09 eV, so neither is given as a value.", "Part of Ge 4p lies far down, among the s bands, which pull its lower mark down to −12.7 eV, and can pull its centre too, which comes out at −5.37 eV, so neither is given as a value.", "The remaining notes are on the crystal's structure and ground state.", "The crystal lies 19 meV per atom above another structure of this formula, one from the Materials Project in space group I-4 too but with its atoms arranged differently."]}, "run_times": {"this_property": ["Our DFT code, r²SCAN+rVV10 single point with density of states (7 atoms, 5×5×5 k-mesh, 11×11×11 k-mesh for the density of states): 31 s on 16 vCPUs (AMD EPYC)."]}}